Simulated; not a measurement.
{"formula": "Rb2ScSi4O10F", "space_group": "I4/m", "property": "spin–orbit splittings at the band edges", "method": {"name": "r²SCAN with spin–orbit coupling", "program": "dft", "known_error": "In our tests on 11 semiconductors with no atom heavier than tellurium, r²SCAN's split-off energies were typically 5% under the measured ones (in Carrier and Wei, arXiv:cond-mat/0403409), while its gaps are usually too narrow, and its spin splittings have had only one test against measurement (Sakano et al., arXiv:1205.3005)."}, "notes": ["The bands, and so the gap, were made self-consistent with spin–orbit coupling, with no atom moved.", "The crystal has an inversion, which with time reversal keeps every level twofold, so no band's spins are split.", "Coordinates of k are in the reciprocal axes of the conventional cell.", "The remaining notes are on the crystal's structure and ground state.", "The gap in r²SCAN is typically 20 to 30% too narrow, by our tests."], "structure": {"cell": {"a": 11.3, "c": 8.328}, "sites": [["Rb", "8h", 0.1866, 0.191, 0], ["Sc", "4e", 0, 0, 0.2572], ["Si", "16i", 0.009, 0.6863, 0.3097], ["O", "8h", 0.1794, 0.4582, 0], ["O", "16i", 0.0006, 0.8164, 0.2415], ["O", "16i", 0.1156, 0.3849, 0.284], ["F", "2a", 0, 0, 0], ["F", "2b", 0, 0, 0.5]], "relaxed_in": "r²SCAN", "starting_structure": "a measured one from the Crystallography Open Database"}, "values": {"r²SCAN_gap_without_the_coupling_eV": 5.48, "r²SCAN_gap_with_the_coupling_eV": 5.48, "valence_top_at": "zone-boundary point k = (1, 0, 0)", "conduction_bottom_at": "Γ", "valence_spin_splitting_meV": 0, "valence_spin_splitting_coefficient_α_eV_Å": 0, "conduction_spin_splitting_meV": 0, "conduction_spin_splitting_coefficient_α_eV_Å": 0}, "ground_state": {"method": "r²SCAN", "program": "dft", "energy_above_hull_meV_per_atom": 0, "magnetic_order": "none"}, "notes_on_the_results": {"notes": ["Without the coupling, neither edge is a threefold level that lies clear of the other bands, so no split-off energy is given."]}, "run_times": {"this_property": ["r²SCAN+SOC single point with band energies (36 atoms, 3×3×3 k-mesh, with a search for the band edges over many further k-points): 21 s on 16 vCPUs (AMD EPYC)."]}}